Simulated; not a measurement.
{"material": "Mo(110) on ZnTiO₃(0001) (ilmenite structure)", "family": "metal films on oxides and halides", "design": {"metal": "Mo(110)", "substrate": "ZnTiO3(0001)"}, "interface": "Mo(110) on ZnTiO₃(0001) (ilmenite structure)", "metal_structure": "bcc", "model": "A clean film on a clean face, at 0 K. It is strained to a common cell with at least six of its atoms to a layer, and never to a smaller one or a multiple of that, even where the two lattices match, so it usually meets the face at many different sites. The work of adhesion is the work to part them, or twice the metal's surface energy if that is less. The contact angle follows from it by the Young–Dupré equation.", "method": "r²SCAN+rVV10 with PAW at 450 eV, in the DFT code. The learned potential PET-MAD searched for the face's reconstruction and the film's placing, and DFT relaxed the lowest that it found, with the ceramic's lower half held and the film's outer layers rigid. There is no dipole correction. Each material's crystal and surface energy, and an insulator's band edges, were calculated once beforehand, and aren't among this design's timed runs.", "check_against_measurements": {"summary": "The work of adhesion was compared with published wetting, mostly read at second hand (Harding 1970, Ogino 1973, Li 1992, Gladkikh 2015, and others). Nearly all is of liquid drops, whose works were divided by 0.78, the median ratio of the liquids' measured tensions to the calculated surface energies. On 46 pairs, changes were 0.73 J/m² off, against 0.84 for predicting none, but changes of substrate alone were no better than predicting none, and Fe, Co and Ni on silica came out about 1 J/m² too low. So the least change is supported only for a change of metal. A single contact angle, fitted to all pairs, does better, at 0.60. Pairs that reacted in the laboratory were left out, though some are allowed here, such as Ti on MgO. The angle was not scored, and the height and the barrier are unchecked. Three pairs that were found later, on Y₂O₃ and BaTiO₃, were missed by 0.4 to 0.6 J/m², and leave those figures nearly as they are. Only 16 of the listed crystals were compared, so the rest are unchecked, as are films of Sb, Bi and compounds.", "properties": {"work of adhesion": {"bar": "missed, with an error in a change of 0.73 J/m² where at most 0.45 was allowed, and 73% of signs right where 80% were needed", "least_change_taken_as_resolved": "0.8 J/m²"}}, "failed": {"a work of adhesion's change between two substrates": "an error in a change of 0.68 J/m², against a bar of 0.45 and 0.60 for predicting no change"}}, "warnings": ["There is no Hubbard U, and no spin unless the metal is a magnet, so electrons that pass to the oxide's cations are poorly described."], "work_of_adhesion_J_per_m2": 1.6, "work_to_part_J_per_m2": 1.6, "work_to_part_before_sides_relax_J_per_m2": 2.06, "work_to_part_by_PET_MAD_J_per_m2": 1.11, "given_back_as_sides_relax_J_per_m2": {"film": 0.18, "ceramic": 0.28}, "contact_angle_degrees": 122, "metal_surface_energy_J_per_m2": 3.37, "ceramic_surface_energy_mean_of_both_faces_J_per_m2": 0.95, "first_layer_above_highest_ceramic_atom_angstrom": 2.0, "first_layer_to_nearest_ceramic_atom": {"Mo–Zn": {"least_angstrom": 2.53, "mean_angstrom": 2.75, "film_atoms": 10, "film_atoms_near_the_least": 7, "near_means_within_angstrom": 0.35}, "Mo–O": {"least_angstrom": 2.33, "mean_angstrom": 2.68, "film_atoms": 10, "film_atoms_near_the_least": 6, "near_means_within_angstrom": 0.35}, "Mo–Ti": {"least_angstrom": 3.62, "mean_angstrom": 3.89, "film_atoms": 10, "film_atoms_near_the_least": 7, "near_means_within_angstrom": 0.35}}, "in_the_top_angstrom_of_a_cell_of_the_bare_face": "1 Zn and 3 O", "area_angstrom2": 66.5, "film_principal_strains": [-0.0144, -0.0343], "angle_as_laid_between_film_shortest_in_plane_bond_and_face_shortest_repeat_degrees": 19.1, "k_mesh": [5, 2, 1], "electron_barrier_with_HSE06_edges_eV": 1.11, "ceramic_HSE06_gap_on_its_mesh_eV": 4.86, "barrier_range_over_the_middle_atoms_eV": 0.33, "barrier_definition": "The bulk's HSE06 conduction edge, lined up on the electrostatic potential at the slab's middle atoms, less the slab's r²SCAN+rVV10 Fermi level. The range is the span of those atoms' line-ups. That span is between single sites of a thin, relaxed slab, and isn't the mean's error. In 173 test designs the innermost atoms alone moved the mean by at most about 0.25 eV.", "bulk_HSE06_and_r2SCAN_edges_seconds_on_16_CPUs": 42, "crystals": ["ZnTiO₃ is indexed in R-3, with a = 5.060 Å, c = 13.821 Å, as DFT relaxed it. It started from the Materials Project's entry mp-14142, which PET-MAD relaxed first."], "structure_relaxed_by_PET_MAD": {"cell_angstrom": [[5.06, 0.0, 0.0], [2.53, 13.145, 0.0], [0.0, 0.0, 27.398]], "elements": ["Zn", "Zn", "Zn", "O", "O", "O", "O", "O", "O", "O", "O", "O", "Ti", "Ti", "Ti", "Ti", "Ti", "Ti", "O", "O", "O", "O", "O", "O", "O", "O", "O", "Zn", "Zn", "Zn", "Zn", "Zn", "Zn", "O", "O", "O", "O", "O", "O", "O", "O", "O", "Ti", "Ti", "Ti", "Ti", "Ti", "Ti", "O", "O", "O", "O", "O", "O", "O", "O", "O", "Zn", "Zn", "Zn", "Mo", "Mo", "Mo", "Mo", "Mo", "Mo", "Mo", "Mo", "Mo", "Mo", "Mo", "Mo", "Mo", "Mo", "Mo", "Mo", "Mo", "Mo", "Mo", "Mo", "Mo", "Mo", "Mo", "Mo", "Mo", "Mo", "Mo", "Mo", "Mo", "Mo", "Mo", "Mo", "Mo", "Mo", "Mo", "Mo", "Mo", "Mo", "Mo", "Mo"], "positions_angstrom": [[0.001, 0.003, 5.5], [2.53, 4.385, 5.5], [5.06, 8.767, 5.5], [0.886, 1.63, 5.746], [3.416, 6.012, 5.746], [5.946, 10.393, 5.746], [5.741, 4.337, 5.747], [3.211, 8.719, 5.747], [5.741, 13.1, 5.747], [3.498, 2.807, 5.749], [6.028, 7.189, 5.749], [3.498, 11.571, 5.749], [2.531, 1.464, 6.578], [5.06, 5.846, 6.578], [2.531, 10.228, 6.578], [5.059, 2.924, 7.065], [2.53, 7.306, 7.065], [5.059, 11.687, 7.065], [1.673, 2.784, 7.934], [4.202, 7.166, 7.934], [6.732, 11.547, 7.934], [4.108, 1.545, 7.933], [1.578, 5.926, 7.933], [4.108, 10.308, 7.933], [1.817, 0.059, 7.935], [4.347, 4.441, 7.935], [1.817, 8.822, 7.935], [0.0, 0.0, 8.788], [2.53, 4.382, 8.788], [5.06, 8.764, 8.788], [2.523, 1.448, 9.46], [5.075, 5.868, 9.454], [2.524, 10.216, 9.476], [3.383, 3.074, 10.324], [5.964, 7.436, 10.462], [3.343, 11.772, 10.474], [0.699, 1.346, 10.377], [3.274, 5.827, 10.411], [5.79, 10.175, 10.475], [0.967, 4.346, 10.367], [3.52, 8.692, 10.458], [5.941, 13.03, 10.437], [5.063, 2.928, 11.199], [2.586, 7.304, 11.322], [5.008, 11.678, 11.342], [7.507, 13.175, 11.699], [2.563, 4.36, 11.638], [5.119, 8.755, 11.733], [4.211, 4.208, 12.48], [6.746, 8.559, 12.692], [4.039, 12.915, 12.728], [1.555, 3.03, 12.464], [4.167, 7.432, 12.676], [6.523, 11.855, 12.693], [4.293, 1.537, 12.491], [2.007, 5.879, 12.703], [4.426, 10.232, 12.711], [2.442, 1.504, 13.174], [5.134, 5.788, 13.035], [2.523, 10.279, 13.009], [7.33, 6.081, 14.948], [5.072, 4.76, 15.407], [7.951, 3.514, 15.251], [6.842, 8.673, 15.067], [9.583, 7.471, 15.044], [8.795, 12.734, 14.998], [6.476, 11.481, 15.092], [9.29, 10.126, 15.045], [8.216, 15.33, 15.243], [11.112, 14.011, 15.395], [8.81, 5.516, 17.406], [6.581, 4.177, 17.414], [4.283, 2.831, 17.477], [8.318, 8.098, 17.287], [6.045, 6.808, 17.349], [10.104, 12.011, 17.362], [7.831, 10.723, 17.296], [5.55, 9.41, 17.31], [9.589, 14.648, 17.406], [7.361, 13.318, 17.437], [7.448, 6.123, 19.676], [5.171, 4.808, 19.676], [7.954, 3.494, 19.676], [6.942, 8.752, 19.676], [9.725, 7.437, 19.676], [8.713, 12.695, 19.676], [6.436, 11.381, 19.676], [9.219, 10.066, 19.676], [8.207, 15.324, 19.676], [10.99, 14.01, 19.676], [8.84, 5.465, 21.898], [6.563, 4.151, 21.898], [4.286, 2.836, 21.898], [8.334, 8.094, 21.898], [6.057, 6.78, 21.898], [10.104, 12.038, 21.898], [7.828, 10.724, 21.898], [5.551, 9.409, 21.898], [9.598, 14.667, 21.898], [7.322, 13.353, 21.898]]}, "structure_relaxed_by_DFT": {"cell_angstrom": [[5.06, 0.0, 0.0], [2.53, 13.145, 0.0], [0.0, 0.0, 27.398]], "elements": ["Zn", "Zn", "Zn", "O", "O", "O", "O", "O", "O", "O", "O", "O", "Ti", "Ti", "Ti", "Ti", "Ti", "Ti", "O", "O", "O", "O", "O", "O", "O", "O", "O", "Zn", "Zn", "Zn", "Zn", "Zn", "Zn", "O", "O", "O", "O", "O", "O", "O", "O", "O", "Ti", "Ti", "Ti", "Ti", "Ti", "Ti", "O", "O", "O", "O", "O", "O", "O", "O", "O", "Zn", "Zn", "Zn", "Mo", "Mo", "Mo", "Mo", "Mo", "Mo", "Mo", "Mo", "Mo", "Mo", "Mo", "Mo", "Mo", "Mo", "Mo", "Mo", "Mo", "Mo", "Mo", "Mo", "Mo", "Mo", "Mo", "Mo", "Mo", "Mo", "Mo", "Mo", "Mo", "Mo", "Mo", "Mo", "Mo", "Mo", "Mo", "Mo", "Mo", "Mo", "Mo", "Mo"], "positions_angstrom": [[0.001, 0.003, 5.5], [2.53, 4.385, 5.5], [5.06, 8.767, 5.5], [0.886, 1.63, 5.746], [3.416, 6.012, 5.746], [5.946, 10.393, 5.746], [5.741, 4.337, 5.747], [3.211, 8.719, 5.747], [5.741, 13.1, 5.747], [3.498, 2.807, 5.749], [6.028, 7.189, 5.749], [3.498, 11.571, 5.749], [2.531, 1.464, 6.578], [5.06, 5.846, 6.578], [2.531, 10.228, 6.578], [5.059, 2.924, 7.065], [2.53, 7.306, 7.065], [5.059, 11.687, 7.065], [1.673, 2.784, 7.934], [4.202, 7.166, 7.934], [6.732, 11.547, 7.934], [4.108, 1.545, 7.933], [1.578, 5.926, 7.933], [4.108, 10.308, 7.933], [1.817, 0.059, 7.935], [4.347, 4.441, 7.935], [1.817, 8.822, 7.935], [0.0, 0.0, 8.788], [2.53, 4.382, 8.788], [5.06, 8.764, 8.788], [2.52, 1.446, 9.501], [5.081, 5.874, 9.491], [2.522, 10.204, 9.514], [3.396, 3.08, 10.274], [5.979, 7.44, 10.436], [3.338, 11.78, 10.435], [0.698, 1.339, 10.342], [3.267, 5.824, 10.36], [5.785, 10.171, 10.439], [0.977, 4.343, 10.326], [3.543, 8.685, 10.419], [5.944, 13.019, 10.405], [5.061, 2.923, 11.184], [2.604, 7.306, 11.305], [5.001, 11.676, 11.325], [7.502, 13.165, 11.69], [2.568, 4.37, 11.61], [5.138, 8.756, 11.728], [4.216, 4.204, 12.439], [6.772, 8.564, 12.652], [4.033, 12.9, 12.69], [1.565, 3.035, 12.41], [4.189, 7.435, 12.645], [6.517, 11.851, 12.667], [4.289, 1.54, 12.441], [2.052, 5.882, 12.671], [4.434, 10.232, 12.68], [2.424, 1.493, 13.137], [5.169, 5.787, 13.002], [2.537, 10.288, 13.004], [7.359, 6.072, 14.983], [5.11, 4.762, 15.334], [7.939, 3.49, 15.236], [6.886, 8.709, 15.069], [9.611, 7.435, 15.054], [8.794, 12.728, 15.041], [6.465, 11.464, 15.077], [9.284, 10.098, 15.048], [8.208, 15.335, 15.215], [11.083, 14.024, 15.348], [8.818, 5.496, 17.387], [6.57, 4.165, 17.393], [4.28, 2.835, 17.437], [8.315, 8.099, 17.286], [6.041, 6.796, 17.341], [10.105, 12.012, 17.34], [7.831, 10.713, 17.304], [5.549, 9.402, 17.302], [9.593, 14.65, 17.402], [7.357, 13.316, 17.414], [7.448, 6.119, 19.636], [5.171, 4.804, 19.636], [7.954, 3.49, 19.636], [6.942, 8.748, 19.636], [9.724, 7.433, 19.636], [8.712, 12.691, 19.636], [6.436, 11.377, 19.636], [9.218, 10.062, 19.636], [8.207, 15.32, 19.636], [10.989, 14.006, 19.636], [8.839, 5.461, 21.858], [6.562, 4.147, 21.858], [4.285, 2.832, 21.858], [8.333, 8.09, 21.858], [6.056, 6.776, 21.858], [10.104, 12.034, 21.858], [7.827, 10.72, 21.858], [5.55, 9.405, 21.858], [9.598, 14.663, 21.858], [7.321, 13.349, 21.858]]}, "notes_on_the_results": {"warnings": ["The ceramic's top, from which the height is taken, is at its highest Zn, and 0.35 Å above the bare face's. Of the atoms in its outer 1 Å, 3 of 3 Zn have risen by 0.22 to 0.35 Å, 5 of 9 O have risen by 0.10 to 0.14 Å and 3 of 9 O have sunk by 0.11 to 0.14 Å. The rest have kept their heights within 0.1 Å."]}, "run_times": ["search of a film's placings with PET-MAD (100 atoms): 68 s on 16 vCPUs (AMD EPYC).", "r²SCAN+rVV10 relaxation of a slab, 5 runs (40 to 100 atoms): 86 to 306 s each on 16 vCPUs (AMD EPYC, Intel Xeon).", "r²SCAN+rVV10 levels of a slab (100 atoms): 102 s on 16 vCPUs (AMD EPYC)."]}